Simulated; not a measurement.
{"formula": "Ba2HfSnO6", "space_group": "Fm-3m", "property": "dielectric response", "method": {"name": "r²SCAN perturbation theory, at 0 K", "program": "dft", "known_error": "In our tests against measurements, in r²SCAN, electronic permittivities under 5, in transition metals' compounds, were typically 10% off (4 crystals), and static ones from 20 to 40 were 16% off (20, mostly measured at room temperature)."}, "notes": ["The indices and the reflectance, at normal incidence, hold well below the gap and above the vibrations, and the polarisability is by Clausius and Mossotti's relation.", "Tensors have x along a and y in the plane of a and b, and a Born tensor is that of the atom at its site's listed position, with a row for each direction of the field.", "The listed frequencies are harmonic, at Γ and transverse, with each degenerate set given once. Stability away from Γ wasn't calculated.", "The values leave out spin–orbit coupling.", "The remaining notes are on the crystal's structure and ground state.", "The gap in r²SCAN is typically 20 to 30% too narrow, by our tests."], "structure": {"cell": {"a": 8.304}, "sites": [["Ba", "8c", 0.25, 0.25, 0.25], ["Hf", "4a", 0, 0, 0], ["Sn", "4b", 0.5, 0.5, 0.5], ["O", "24e", 0.2505, 0, 0]], "relaxed_in": "r²SCAN", "starting_structure": "a calculated one from the Alexandria database"}, "values": {"static_permittivity": 22.5, "electronic_permittivity": 4.21, "ionic_permittivity": 18.3, "refractive_index": 2.05, "principal_refractive_indices": [2.051, 2.051, 2.051], "birefringence": 0.0, "reflectance_below_the_gap": 0.119, "electronic_polarisability_Å3_per_formula_unit": 17.7, "static_permittivity_tensor": [[22.5, 0, 0], [0, 22.5, 0], [0, 0, 22.5]], "electronic_permittivity_tensor": [[4.21, 0, 0], [0, 4.21, 0], [0, 0, 4.21]], "born_charges_e": [{"site": "Ba", "mean": 2.74}, {"site": "Hf", "mean": 5.44}, {"site": "Sn", "mean": 4.66}, {"site": "O", "mean": -2.6, "tensor": [[-3.79, 0, 0], [0, -2.0, 0], [0, 0, -2.0]]}], "infrared_active_frequencies_cm-1": [121, 222, 271, 580], "permittivity_that_each_adds": [5.97, 7.15, 4.09, 1.13], "other_optical_frequencies_cm-1": [93, 113, 242, 375, 546, 784], "highest_polar_longitudinal_frequency_cm-1": 698}, "ground_state": {"method": "r²SCAN", "program": "dft", "energy_above_hull_meV_per_atom": 0, "magnetic_order": "none"}, "notes_on_the_results": {"notes": ["Of the 18.3 that the ions add to the mean permittivity, 7.15 comes from the vibration at 222 cm⁻¹ (kinetic energy 51% Hf and 41% O), 5.97 from that at 121 cm⁻¹ (59% Ba, 17% Hf, 14% O and 11% Sn) and 4.09 from that at 271 cm⁻¹ (62% Sn and 34% O). The polar vibrations' mean frequency, weighted by what each adds and taken over inverse squares, is 173 cm⁻¹.", "The lowest optical vibration's kinetic energy is 100% O, and the highest one's 100% O.", "The structure's symmetry forbids piezoelectricity."]}, "run_times": {"this_property": ["r²SCAN DFPT Γ-point phonons, permittivity and Born charges with their ground state (10 atoms, 4×4×4 k-mesh, further k-points of its own for the field's response): 47 s on 4 vCPUs (AMD EPYC)."]}}